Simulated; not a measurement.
{"material": "amorphous Si₀.₉Zr₀.₁O₁.₂₂N₀.₅₂ on GaN", "family": "amorphous insulators on GaN and silicon carbide", "design": {"channel": "GaN", "host": "Si", "guest": "Zr", "share": 0.1, "nitrogen": 0.3}, "what": "one periodic stack of amorphous Si₀.₉Zr₀.₁O₁.₂₂N₀.₅₂ and GaN(0001), with two interfaces", "formula": "Ga120Zr5H18N146O62Si41", "method": "Quenched from the melt with the learned potential PET-MAD, and partly relaxed in r²SCAN with the channel's inner planes held. The barriers use this stack's line-up, HSE06 edges for the channel, and dielectric-dependent PBE0 edges for the vibrating glass. The channel is two mirrored halves, whose backs are capped with hydrogen and face each other across a gap.", "check_against_measurements": {"summary": "Barriers for holes were compared with 18 photoemission values from three groups, mostly of simple oxides on GaN. A change of insulator within one group's values was 0.63 eV off, against 1.03 eV for predicting no change, but among the metal oxides alone it was hardly better than predicting no change. Barriers for electrons failed the same check (1.6 eV off, no better than no change), and oxynitrides, the interface's own dipole and the other properties are unchecked.", "properties": {"barrier for holes": {"bar": "missed, with an error in a change of 0.63 eV, where 0.5 was allowed and predicting no change gives 1.03", "least_change_taken_as_resolved": "0.65 eV"}}, "failed": {"barrier for electrons": "an error in a change of 1.63 eV, against a bar of 0.50 and 1.60 for predicting no change"}}, "known_limit": "Against 12 measured cases on GaN and SiC, ten of this method's conduction edges were within about 0.8 eV, as often high as low. MgO's was about 3 eV too low, and that of an oxide of Al and Ti 1.5 eV too high. So a change in the barrier for electrons between insulators was no better than predicting none.", "caveats": ["By our own rule, a cell is partly crystallised if its cations' strongest Bragg peak is over half a perfect crystal's. Glassy ones have 0.15 to 0.4 of it, and some lie between.", "The hybrid's gaps of these glasses can miss those of real films by about 2 eV either way. Silica's is 9.9 eV against a measured 8.9 (Afanas'ev and Stesmans, 2000), and MgO's barriers on GaN are 2.3 eV for holes and 0.1 for electrons, against a measured 1.2 and 2.8 (Supardan and colleagues, 2019)."], "against_photoemission": "This very pair wasn't compared. In the check's SiO₂ on GaN, the barrier for holes is within 0.1 eV of the median of 2 series of measurements (whose values span 1.2 eV). Nitrogen moves the valence edge, and this design may miss by another amount.", "quench_ps": 13.8, "partly_crystallised": false, "strongest_bragg_peak_of_the_cations": 0.207, "barriers_ev": {"electrons": null, "holes": null}, "r2scan_gap_at_one_k_point_ev": 0.16, "largest_force_left_ev_angstrom": 0.106, "structure_from_learned_potential": {"lattice_angstrom": [[9.567, 5.524, 0.0], [-9.567, 5.524, 0.0], [0.0, 0.0, 47.149]], "sites_fractional": [["Ga", 0.9993, 0.5108, 0.5962], ["Ga", 0.1727, 0.8587, 0.5941], ["Ga", 0.0005, 0.0058, 0.5952], ["Ga", 0.1669, 0.338, 0.6], ["Ga", 0.3289, 0.6685, 0.588], ["Ga", 0.3299, 0.1808, 0.6007], ["Ga", 0.488, 0.4806, 0.5972], ["Ga", 0.6613, 0.8271, 0.5962], ["Ga", 0.5013, 0.0062, 0.587], ["Ga", 0.6701, 0.3365, 0.5957], ["Ga", 0.8312, 0.6683, 0.594], ["Ga", 0.8404, 0.1695, 0.5947], ["N", 0.1683, 0.6813, 0.5826], ["N", 0.3415, 0.0141, 0.5796], ["N", 0.1641, 0.173, 0.5824], ["N", 0.3302, 0.5029, 0.5822], ["N", 0.4992, 0.8356, 0.5821], ["N", 0.5048, 0.3282, 0.5808], ["N", 0.6555, 0.6572, 0.5821], ["N", 0.8261, 0.9978, 0.5813], ["N", 0.6731, 0.1692, 0.5819], ["N", 0.8326, 0.5022, 0.5809], ["N", 0.0001, 0.8388, 0.5803], ["N", 0.003, 0.3427, 0.5829], ["Ga", 0.1645, 0.6683, 0.5396], ["Ga", 0.3325, 0.0026, 0.5389], ["Ga", 0.1671, 0.1676, 0.5412], ["Ga", 0.3329, 0.4972, 0.54], ["Ga", 0.5019, 0.8334, 0.5386], ["Ga", 0.5001, 0.3316, 0.5404], ["Ga", 0.6646, 0.664, 0.5407], ["Ga", 0.8331, 0.9998, 0.5402], ["Ga", 0.6701, 0.1699, 0.5394], ["Ga", 0.8327, 0.5002, 0.54], ["Ga", 0.9994, 0.8343, 0.5396], ["Ga", 0.0022, 0.3352, 0.541], ["N", 0.0, 0.5, 0.5264], ["N", 0.1667, 0.8333, 0.5264], ["N", 0.0, 0.0, 0.5264], ["N", 0.1667, 0.3333, 0.5264], ["N", 0.3333, 0.6667, 0.5264], ["N", 0.3333, 0.1667, 0.5264], ["N", 0.5, 0.5, 0.5264], ["N", 0.6667, 0.8333, 0.5264], ["N", 0.5, 0.0, 0.5264], ["N", 0.6667, 0.3333, 0.5264], ["N", 0.8333, 0.6667, 0.5264], ["N", 0.8333, 0.1667, 0.5264], ["Ga", 0.0, 0.5, 0.4849], ["Ga", 0.1667, 0.8333, 0.4849], ["Ga", 0.0, 0.0, 0.4849], ["Ga", 0.1667, 0.3333, 0.4849], ["Ga", 0.3333, 0.6667, 0.4849], ["Ga", 0.3333, 0.1667, 0.4849], ["Ga", 0.5, 0.5, 0.4849], ["Ga", 0.6667, 0.8333, 0.4849], ["Ga", 0.5, 0.0, 0.4849], ["Ga", 0.6667, 0.3333, 0.4849], ["Ga", 0.8333, 0.6667, 0.4849], ["Ga", 0.8333, 0.1667, 0.4849], ["N", 0.1667, 0.6667, 0.4713], ["N", 0.3333, 1.0, 0.4713], ["N", 0.1667, 0.1667, 0.4713], ["N", 0.3333, 0.5, 0.4713], ["N", 0.5, 0.8333, 0.4713], ["N", 0.5, 0.3333, 0.4713], ["N", 0.6667, 0.6667, 0.4713], ["N", 0.8333, 1.0, 0.4713], ["N", 0.6667, 0.1667, 0.4713], ["N", 0.8333, 0.5, 0.4713], ["N", 0.0, 0.8333, 0.4713], ["N", 1.0, 0.3333, 0.4713], ["Ga", 0.1667, 0.6667, 0.4298], ["Ga", 0.3333, 1.0, 0.4298], ["Ga", 0.1667, 0.1667, 0.4298], ["Ga", 0.3333, 0.5, 0.4298], ["Ga", 0.5, 0.8333, 0.4298], ["Ga", 0.5, 0.3333, 0.4298], ["Ga", 0.6667, 0.6667, 0.4298], ["Ga", 0.8333, 1.0, 0.4298], ["Ga", 0.6667, 0.1667, 0.4298], ["Ga", 0.8333, 0.5, 0.4298], ["Ga", 0.0, 0.8333, 0.4298], ["Ga", 1.0, 0.3333, 0.4298], ["N", 0.0, 0.5, 0.4163], ["N", 0.1667, 0.8333, 0.4163], ["N", 0.0, 0.0, 0.4163], ["N", 0.1667, 0.3333, 0.4163], ["N", 0.3333, 0.6667, 0.4163], ["N", 0.3333, 0.1667, 0.4163], ["N", 0.5, 0.5, 0.4163], ["N", 0.6667, 0.8333, 0.4163], ["N", 0.5, 0.0, 0.4163], ["N", 0.6667, 0.3333, 0.4163], ["N", 0.8333, 0.6667, 0.4163], ["N", 0.8333, 0.1667, 0.4163], ["Ga", 0.0, 0.5, 0.3747], ["Ga", 0.1667, 0.8333, 0.3747], ["Ga", 0.0, 0.0, 0.3747], ["Ga", 0.1667, 0.3333, 0.3747], ["Ga", 0.3333, 0.6667, 0.3747], ["Ga", 0.3333, 0.1667, 0.3747], ["Ga", 0.5, 0.5, 0.3747], ["Ga", 0.6667, 0.8333, 0.3747], ["Ga", 0.5, 0.0, 0.3747], ["Ga", 0.6667, 0.3333, 0.3747], ["Ga", 0.8333, 0.6667, 0.3747], ["Ga", 0.8333, 0.1667, 0.3747], ["N", 0.1667, 0.6667, 0.3612], ["N", 0.3333, 1.0, 0.3612], ["N", 0.1667, 0.1667, 0.3612], ["N", 0.3333, 0.5, 0.3612], ["N", 0.5, 0.8333, 0.3612], ["N", 0.5, 0.3333, 0.3612], ["N", 0.6667, 0.6667, 0.3612], ["N", 0.8333, 1.0, 0.3612], ["N", 0.6667, 0.1667, 0.3612], ["N", 0.8333, 0.5, 0.3612], ["N", 0.0, 0.8333, 0.3612], ["N", 1.0, 0.3333, 0.3612], ["H", 0.3333, 1.0, 0.3395], ["H", 0.1667, 0.1667, 0.3395], ["H", 0.3333, 0.5, 0.3395], ["H", 0.5, 0.8333, 0.3395], ["H", 0.6667, 0.6667, 0.3395], ["H", 0.6667, 0.1667, 0.3395], ["H", 0.8333, 0.5, 0.3395], ["H", 0.0, 0.8333, 0.3395], ["H", 1.0, 0.3333, 0.3395], ["Ga", 0.0066, 0.4975, 0.0001], ["Ga", 0.1726, 0.8278, 0.0028], ["Ga", 0.9978, 0.992, 0.9966], ["Ga", 0.1764, 0.3254, 0.9996], ["Ga", 0.3359, 0.6675, 0.9963], ["Ga", 0.3286, 0.1585, 0.0006], ["Ga", 0.4981, 0.496, 0.0051], ["Ga", 0.6671, 0.8274, 0.9952], ["Ga", 0.5047, 0.9976, 0.0065], ["Ga", 0.6659, 0.3356, 0.0015], ["Ga", 0.8411, 0.6766, 0.0005], ["Ga", 0.8397, 0.1649, 0.0064], ["N", 0.1723, 0.6618, 0.0146], ["N", 0.3405, 0.0008, 0.0148], ["N", 0.1651, 0.1572, 0.0145], ["N", 0.3343, 0.5015, 0.0139], ["N", 0.5033, 0.8304, 0.0128], ["N", 0.4932, 0.3278, 0.0152], ["N", 0.6659, 0.6645, 0.013], ["N", 0.8307, 0.9925, 0.0118], ["N", 0.6721, 0.1678, 0.0138], ["N", 0.8366, 0.5028, 0.0123], ["N", 0.0113, 0.8363, 0.0151], ["N", 0.0074, 0.3287, 0.0142], ["Ga", 0.1681, 0.6659, 0.0553], ["Ga", 0.3329, 0.0005, 0.0563], ["Ga", 0.166, 0.1653, 0.0551], ["Ga", 0.3322, 0.5005, 0.0552], ["Ga", 0.4999, 0.83, 0.0549], ["Ga", 0.4981, 0.332, 0.0563], ["Ga", 0.6673, 0.6674, 0.0551], ["Ga", 0.8334, 0.9966, 0.0547], ["Ga", 0.6674, 0.1677, 0.0566], ["Ga", 0.8349, 0.5017, 0.0546], ["Ga", 0.0019, 0.8348, 0.0555], ["Ga", 0.0029, 0.3344, 0.0558], ["N", 0.0, 0.5, 0.0687], ["N", 0.1667, 0.8333, 0.0687], ["N", 0.0, 0.0, 0.0687], ["N", 0.1667, 0.3333, 0.0687], ["N", 0.3333, 0.6667, 0.0687], ["N", 0.3333, 0.1667, 0.0687], ["N", 0.5, 0.5, 0.0687], ["N", 0.6667, 0.8333, 0.0687], ["N", 0.5, 0.0, 0.0687], ["N", 0.6667, 0.3333, 0.0687], ["N", 0.8333, 0.6667, 0.0687], ["N", 0.8333, 0.1667, 0.0687], ["Ga", 0.0, 0.5, 0.1102], ["Ga", 0.1667, 0.8333, 0.1102], ["Ga", 0.0, 0.0, 0.1102], ["Ga", 0.1667, 0.3333, 0.1102], ["Ga", 0.3333, 0.6667, 0.1102], ["Ga", 0.3333, 0.1667, 0.1102], ["Ga", 0.5, 0.5, 0.1102], ["Ga", 0.6667, 0.8333, 0.1102], ["Ga", 0.5, 0.0, 0.1102], ["Ga", 0.6667, 0.3333, 0.1102], ["Ga", 0.8333, 0.6667, 0.1102], ["Ga", 0.8333, 0.1667, 0.1102], ["N", 0.1667, 0.6667, 0.1237], ["N", 0.3333, 1.0, 0.1237], ["N", 0.1667, 0.1667, 0.1237], ["N", 0.3333, 0.5, 0.1237], ["N", 0.5, 0.8333, 0.1237], ["N", 0.5, 0.3333, 0.1237], ["N", 0.6667, 0.6667, 0.1237], ["N", 0.8333, 1.0, 0.1237], ["N", 0.6667, 0.1667, 0.1237], ["N", 0.8333, 0.5, 0.1237], ["N", 0.0, 0.8333, 0.1237], ["N", 1.0, 0.3333, 0.1237], ["Ga", 0.1667, 0.6667, 0.1653], ["Ga", 0.3333, 1.0, 0.1653], ["Ga", 0.1667, 0.1667, 0.1653], ["Ga", 0.3333, 0.5, 0.1653], ["Ga", 0.5, 0.8333, 0.1653], ["Ga", 0.5, 0.3333, 0.1653], ["Ga", 0.6667, 0.6667, 0.1653], ["Ga", 0.8333, 1.0, 0.1653], ["Ga", 0.6667, 0.1667, 0.1653], ["Ga", 0.8333, 0.5, 0.1653], ["Ga", 0.0, 0.8333, 0.1653], ["Ga", 1.0, 0.3333, 0.1653], ["N", 0.0, 0.5, 0.1788], ["N", 0.1667, 0.8333, 0.1788], ["N", 0.0, 0.0, 0.1788], ["N", 0.1667, 0.3333, 0.1788], ["N", 0.3333, 0.6667, 0.1788], ["N", 0.3333, 0.1667, 0.1788], ["N", 0.5, 0.5, 0.1788], ["N", 0.6667, 0.8333, 0.1788], ["N", 0.5, 0.0, 0.1788], ["N", 0.6667, 0.3333, 0.1788], ["N", 0.8333, 0.6667, 0.1788], ["N", 0.8333, 0.1667, 0.1788], ["Ga", 0.0, 0.5, 0.2203], ["Ga", 0.1667, 0.8333, 0.2203], ["Ga", 0.0, 0.0, 0.2203], ["Ga", 0.1667, 0.3333, 0.2203], ["Ga", 0.3333, 0.6667, 0.2203], ["Ga", 0.3333, 0.1667, 0.2203], ["Ga", 0.5, 0.5, 0.2203], ["Ga", 0.6667, 0.8333, 0.2203], ["Ga", 0.5, 0.0, 0.2203], ["Ga", 0.6667, 0.3333, 0.2203], ["Ga", 0.8333, 0.6667, 0.2203], ["Ga", 0.8333, 0.1667, 0.2203], ["N", 0.1667, 0.6667, 0.2339], ["N", 0.3333, 1.0, 0.2339], ["N", 0.1667, 0.1667, 0.2339], ["N", 0.3333, 0.5, 0.2339], ["N", 0.5, 0.8333, 0.2339], ["N", 0.5, 0.3333, 0.2339], ["N", 0.6667, 0.6667, 0.2339], ["N", 0.8333, 1.0, 0.2339], ["N", 0.6667, 0.1667, 0.2339], ["N", 0.8333, 0.5, 0.2339], ["N", 0.0, 0.8333, 0.2339], ["N", 1.0, 0.3333, 0.2339], ["H", 0.3333, 1.0, 0.2555], ["H", 0.1667, 0.1667, 0.2555], ["H", 0.3333, 0.5, 0.2555], ["H", 0.5, 0.8333, 0.2555], ["H", 0.6667, 0.6667, 0.2555], ["H", 0.6667, 0.1667, 0.2555], ["H", 0.8333, 0.5, 0.2555], ["H", 0.0, 0.8333, 0.2555], ["H", 1.0, 0.3333, 0.2555], ["Si", 0.893, 0.4748, 0.7006], ["Si", 0.9029, 0.3733, 0.8357], ["Si", 0.4515, 0.7824, 0.8431], ["N", 0.3003, 0.7328, 0.7555], ["N", 0.1649, 0.0598, 0.6789], ["O", 0.8075, 0.949, 0.7276], ["O", 0.3709, 0.1809, 0.7915], ["O", 0.7332, 0.3149, 0.8463], ["O", 0.0595, 0.9956, 0.7406], ["O", 0.6318, 0.8229, 0.9573], ["N", 0.339, 0.1319, 0.8646], ["N", 0.6627, 0.8041, 0.636], ["N", 0.6616, 0.3254, 0.7895], ["Si", 0.2177, 0.9303, 0.9408], ["Si", 0.6653, 0.6966, 0.7731], ["Si", 0.4009, 0.5397, 0.8832], ["Si", 0.2494, 0.2134, 0.8776], ["N", 0.8942, 0.5182, 0.8217], ["O", 0.0436, 0.5837, 0.7148], ["O", 0.6625, 0.5556, 0.7622], ["Si", 0.0097, 0.6139, 0.7964], ["N", 0.4264, 0.562, 0.6637], ["Si", 0.3033, 0.2814, 0.7876], ["O", 0.0605, 0.5789, 0.9089], ["Si", 0.4965, 0.7438, 0.9365], ["O", 0.864, 0.8084, 0.9716], ["O", 0.1627, 0.2148, 0.8063], ["O", 0.0978, 0.7901, 0.6631], ["Si", 0.2868, 0.6648, 0.7894], ["O", 0.4923, 0.0597, 0.7664], ["O", 0.5187, 0.2736, 0.9181], ["O", 0.6479, 0.5438, 0.9483], ["O", 0.0865, 0.7717, 0.7842], ["O", 0.7165, 0.0398, 0.7954], ["Si", 0.9584, 0.5261, 0.9367], ["Si", 0.7694, 0.8234, 0.7055], ["Si", 0.54, 0.7382, 0.6618], ["O", 0.8571, 0.2115, 0.6354], ["O", 0.8049, 0.7638, 0.9163], ["O", 0.5464, 0.4854, 0.7109], ["O", 0.8206, 0.8429, 0.7746], ["Si", 0.2073, 0.9569, 0.66], ["N", 0.3521, 0.6592, 0.9568], ["O", 0.0678, 0.8988, 0.9295], ["N", 0.8431, 0.2672, 0.7583], ["O", 0.6312, 0.1049, 0.6665], ["Si", 0.828, 0.8345, 0.6438], ["O", 0.2121, 0.8306, 0.9654], ["N", 0.8755, 0.8811, 0.6782], ["O", 0.3018, 0.3385, 0.6875], ["O", 0.3604, 0.9926, 0.6705], ["Si", 0.0835, 0.4635, 0.8909], ["Si", 0.9177, 0.9794, 0.7531], ["O", 0.0165, 0.4344, 0.8608], ["N", 0.0311, 0.4764, 0.9623], ["N", 0.3893, 0.3812, 0.8802], ["N", 0.9609, 0.9978, 0.6332], ["O", 0.6111, 0.7584, 0.6935], ["O", 0.6873, 0.324, 0.6345], ["N", 0.1441, 0.3638, 0.6413], ["O", 0.9344, 0.0169, 0.8324], ["N", 0.8876, 0.3445, 0.6784], ["Si", 0.4108, 0.0281, 0.8547], ["O", 0.0421, 0.3382, 0.9125], ["O", 0.0024, 0.5625, 0.633], ["N", 0.9428, 0.261, 0.8181], ["O", 0.2996, 0.9278, 0.9128], ["O", 0.4404, 0.1847, 0.7238], ["O", 0.9521, 0.1105, 0.7727], ["Si", 0.4784, 0.1779, 0.9469], ["Si", 0.4328, 0.0417, 0.7343], ["Zr", 0.2423, 0.1433, 0.7212], ["O", 0.1397, 0.5904, 0.8058], ["O", 0.4057, 0.422, 0.8054], ["Si", 0.9914, 0.2887, 0.6602], ["O", 0.4981, 0.8525, 0.9125], ["Zr", 0.7439, 0.9089, 0.8178], ["O", 0.6142, 0.8898, 0.8488], ["O", 0.803, 0.4067, 0.9273], ["N", 0.8503, 0.7001, 0.633], ["Si", 0.1851, 0.175, 0.9452], ["O", 0.0381, 0.074, 0.9609], ["N", 0.4385, 0.6155, 0.8505], ["O", 0.5031, 0.9774, 0.7132], ["O", 0.3227, 0.5489, 0.7766], ["O", 0.2209, 0.9887, 0.6256], ["O", 0.4087, 0.7728, 0.81], ["Si", 0.7144, 0.4195, 0.8208], ["N", 0.7589, 0.4296, 0.7264], ["O", 0.671, 0.5003, 0.8999], ["Si", 0.5062, 0.1626, 0.7925], ["Zr", 0.5406, 0.3257, 0.8722], ["N", 0.3726, 0.3425, 0.6261], ["Si", 0.7505, 0.253, 0.6543], ["Si", 0.0109, 0.0401, 0.6678], ["O", 0.4608, 0.8293, 0.6641], ["Si", 0.4903, 0.9745, 0.6787], ["N", 0.6292, 0.6911, 0.8077], ["Si", 0.9158, 0.7854, 0.9408], ["Si", 0.4648, 0.9759, 0.9103], ["Si", 0.9531, 0.6542, 0.6512], ["Si", 0.6556, 0.6204, 0.9172], ["O", 0.1255, 0.222, 0.8602], ["O", 0.3492, 0.558, 0.719], ["N", 0.3024, 0.1077, 0.9564], ["N", 0.2434, 0.3335, 0.9615], ["O", 0.5172, 0.0559, 0.9415], ["Si", 0.8591, 0.1793, 0.784], ["O", 0.9932, 0.1697, 0.6801], ["O", 0.2751, 0.281, 0.7538], ["Zr", 0.1919, 0.4665, 0.9418], ["N", 0.6039, 0.3058, 0.9653], ["O", 0.5263, 0.0782, 0.8825], ["Zr", 0.1283, 0.743, 0.7428], ["Si", 0.516, 0.5458, 0.8254], ["Si", 0.4209, 0.4994, 0.6974], ["Si", 0.3048, 0.3922, 0.6525], ["N", 0.6096, 0.4662, 0.8383], ["O", 0.1915, 0.1705, 0.9109], ["O", 0.9274, 0.5403, 0.7672], ["Si", 0.79, 0.379, 0.76], ["O", 0.9315, 0.6494, 0.9488], ["N", 0.511, 0.6294, 0.912], ["Si", 0.6896, 0.5373, 0.7283], ["O", 0.4902, 0.0884, 0.8243], ["O", 0.5595, 0.7221, 0.7526], ["O", 0.791, 0.7024, 0.7207], ["O", 0.8603, 0.5681, 0.6785], ["O", 0.26, 0.9445, 0.7314], ["Si", 0.3905, 0.6437, 0.7479], ["Si", 0.6608, 0.4103, 0.9346], ["O", 0.2575, 0.5399, 0.8941], ["O", 0.3618, 0.8571, 0.8564], ["Si", 0.0444, 0.1832, 0.8293]]}, "structure_after_r2scan": {"lattice_angstrom": [[9.567, 5.524, 0.0], [-9.567, 5.524, 0.0], [0.0, 0.0, 47.149]], "sites_fractional": [["Ga", 0.9976, 0.5104, 0.5963], ["Ga", 0.1706, 0.8588, 0.5944], ["Ga", 0.9986, 0.005, 0.5954], ["Ga", 0.1661, 0.3377, 0.6], ["Ga", 0.3278, 0.6689, 0.5885], ["Ga", 0.326, 0.1805, 0.6009], ["Ga", 0.4855, 0.4808, 0.5972], ["Ga", 0.6604, 0.8276, 0.596], ["Ga", 0.5005, 0.0067, 0.5877], ["Ga", 0.6679, 0.3365, 0.5956], ["Ga", 0.8292, 0.6679, 0.5941], ["Ga", 0.8392, 0.1702, 0.595], ["N", 0.1669, 0.6812, 0.5825], ["N", 0.3403, 0.0135, 0.5798], ["N", 0.1615, 0.1719, 0.5821], ["N", 0.3285, 0.5035, 0.5817], ["N", 0.4981, 0.836, 0.5818], ["N", 0.5024, 0.328, 0.5809], ["N", 0.6542, 0.6577, 0.5819], ["N", 0.8247, 0.9985, 0.5813], ["N", 0.672, 0.1697, 0.5819], ["N", 0.8309, 0.5021, 0.5809], ["N", 0.9985, 0.8386, 0.5802], ["N", 0.0015, 0.3427, 0.5827], ["Ga", 0.1643, 0.6684, 0.54], ["Ga", 0.3326, 0.0027, 0.5392], ["Ga", 0.1666, 0.1675, 0.5413], ["Ga", 0.3326, 0.4975, 0.5401], ["Ga", 0.5018, 0.8336, 0.5389], ["Ga", 0.4999, 0.3317, 0.5406], ["Ga", 0.6643, 0.6639, 0.5408], ["Ga", 0.833, 0.0, 0.5404], ["Ga", 0.67, 0.1698, 0.5397], ["Ga", 0.8325, 0.5002, 0.5402], ["Ga", 0.9992, 0.8343, 0.5398], ["Ga", 0.0018, 0.3351, 0.5412], ["N", 0.0, 0.5, 0.5264], ["N", 0.1667, 0.8333, 0.5264], ["N", 0.0, 0.0, 0.5264], ["N", 0.1667, 0.3333, 0.5264], ["N", 0.3333, 0.6667, 0.5264], ["N", 0.3333, 0.1667, 0.5264], ["N", 0.5, 0.5, 0.5264], ["N", 0.6667, 0.8333, 0.5264], ["N", 0.5, 0.0, 0.5264], ["N", 0.6667, 0.3333, 0.5264], ["N", 0.8333, 0.6667, 0.5264], ["N", 0.8333, 0.1667, 0.5264], ["Ga", 0.0, 0.5, 0.4849], ["Ga", 0.1667, 0.8333, 0.4849], ["Ga", 0.0, 0.0, 0.4849], ["Ga", 0.1667, 0.3333, 0.4849], ["Ga", 0.3333, 0.6667, 0.4849], ["Ga", 0.3333, 0.1667, 0.4849], ["Ga", 0.5, 0.5, 0.4849], ["Ga", 0.6667, 0.8333, 0.4849], ["Ga", 0.5, 0.0, 0.4849], ["Ga", 0.6667, 0.3333, 0.4849], ["Ga", 0.8333, 0.6667, 0.4849], ["Ga", 0.8333, 0.1667, 0.4849], ["N", 0.1667, 0.6667, 0.4713], ["N", 0.3333, 1.0, 0.4713], ["N", 0.1667, 0.1667, 0.4713], ["N", 0.3333, 0.5, 0.4713], ["N", 0.5, 0.8333, 0.4713], ["N", 0.5, 0.3333, 0.4713], ["N", 0.6667, 0.6667, 0.4713], ["N", 0.8333, 1.0, 0.4713], ["N", 0.6667, 0.1667, 0.4713], ["N", 0.8333, 0.5, 0.4713], ["N", 0.0, 0.8333, 0.4713], ["N", 1.0, 0.3333, 0.4713], ["Ga", 0.1667, 0.6667, 0.4298], ["Ga", 0.3333, 1.0, 0.4298], ["Ga", 0.1667, 0.1667, 0.4298], ["Ga", 0.3333, 0.5, 0.4298], ["Ga", 0.5, 0.8333, 0.4298], ["Ga", 0.5, 0.3333, 0.4298], ["Ga", 0.6667, 0.6667, 0.4298], ["Ga", 0.8333, 1.0, 0.4298], ["Ga", 0.6667, 0.1667, 0.4298], ["Ga", 0.8333, 0.5, 0.4298], ["Ga", 0.0, 0.8333, 0.4298], ["Ga", 1.0, 0.3333, 0.4298], ["N", 0.0, 0.5, 0.4163], ["N", 0.1667, 0.8333, 0.4163], ["N", 0.0, 0.0, 0.4163], ["N", 0.1667, 0.3333, 0.4163], ["N", 0.3333, 0.6667, 0.4163], ["N", 0.3333, 0.1667, 0.4163], ["N", 0.5, 0.5, 0.4163], ["N", 0.6667, 0.8333, 0.4163], ["N", 0.5, 0.0, 0.4163], ["N", 0.6667, 0.3333, 0.4163], ["N", 0.8333, 0.6667, 0.4163], ["N", 0.8333, 0.1667, 0.4163], ["Ga", 0.0, 0.5, 0.3747], ["Ga", 0.1667, 0.8333, 0.3747], ["Ga", 0.0, 0.0, 0.3747], ["Ga", 0.1667, 0.3333, 0.3747], ["Ga", 0.3333, 0.6667, 0.3747], ["Ga", 0.3333, 0.1667, 0.3747], ["Ga", 0.5, 0.5, 0.3747], ["Ga", 0.6667, 0.8333, 0.3747], ["Ga", 0.5, 0.0, 0.3747], ["Ga", 0.6667, 0.3333, 0.3747], ["Ga", 0.8333, 0.6667, 0.3747], ["Ga", 0.8333, 0.1667, 0.3747], ["N", 0.1667, 0.6667, 0.3612], ["N", 0.3333, 1.0, 0.3612], ["N", 0.1667, 0.1667, 0.3612], ["N", 0.3333, 0.5, 0.3612], ["N", 0.5, 0.8333, 0.3612], ["N", 0.5, 0.3333, 0.3612], ["N", 0.6667, 0.6667, 0.3612], ["N", 0.8333, 1.0, 0.3612], ["N", 0.6667, 0.1667, 0.3612], ["N", 0.8333, 0.5, 0.3612], ["N", 0.0, 0.8333, 0.3612], ["N", 1.0, 0.3333, 0.3612], ["H", 0.3333, 1.0, 0.3395], ["H", 0.1667, 0.1667, 0.3395], ["H", 0.3333, 0.5, 0.3395], ["H", 0.5, 0.8333, 0.3395], ["H", 0.6667, 0.6667, 0.3395], ["H", 0.6667, 0.1667, 0.3395], ["H", 0.8333, 0.5, 0.3395], ["H", 0.0, 0.8333, 0.3395], ["H", 1.0, 0.3333, 0.3395], ["Ga", 0.0041, 0.4967, 0.9999], ["Ga", 0.1702, 0.8261, 0.0024], ["Ga", 0.9944, 0.9908, 0.9966], ["Ga", 0.1749, 0.3242, 0.9994], ["Ga", 0.3341, 0.6659, 0.9961], ["Ga", 0.326, 0.1565, 0.0001], ["Ga", 0.4968, 0.4941, 0.0031], ["Ga", 0.666, 0.825, 0.9943], ["Ga", 0.5037, 0.9963, 0.0052], ["Ga", 0.6625, 0.3335, 0.0008], ["Ga", 0.8386, 0.6745, 0.9997], ["Ga", 0.8389, 0.1649, 0.0055], ["N", 0.1706, 0.6609, 0.0145], ["N", 0.339, 0.9989, 0.0144], ["N", 0.1637, 0.1562, 0.0145], ["N", 0.3337, 0.5001, 0.0136], ["N", 0.5023, 0.8294, 0.0125], ["N", 0.4907, 0.3265, 0.015], ["N", 0.6637, 0.6621, 0.0129], ["N", 0.8282, 0.9918, 0.0118], ["N", 0.6707, 0.1668, 0.0137], ["N", 0.8336, 0.501, 0.0123], ["N", 0.0086, 0.8345, 0.0147], ["N", 0.0065, 0.3283, 0.0142], ["Ga", 0.168, 0.6658, 0.055], ["Ga", 0.3329, 0.0004, 0.0559], ["Ga", 0.166, 0.1653, 0.0549], ["Ga", 0.3327, 0.5005, 0.0548], ["Ga", 0.4999, 0.8302, 0.0544], ["Ga", 0.4977, 0.3324, 0.0558], ["Ga", 0.6665, 0.6667, 0.0546], ["Ga", 0.8328, 0.9965, 0.0544], ["Ga", 0.6672, 0.1675, 0.0562], ["Ga", 0.8343, 0.5016, 0.0543], ["Ga", 0.0015, 0.8345, 0.0552], ["Ga", 0.0027, 0.3342, 0.0555], ["N", 0.0, 0.5, 0.0687], ["N", 0.1667, 0.8333, 0.0687], ["N", 0.0, 0.0, 0.0687], ["N", 0.1667, 0.3333, 0.0687], ["N", 0.3333, 0.6667, 0.0687], ["N", 0.3333, 0.1667, 0.0687], ["N", 0.5, 0.5, 0.0687], ["N", 0.6667, 0.8333, 0.0687], ["N", 0.5, 0.0, 0.0687], ["N", 0.6667, 0.3333, 0.0687], ["N", 0.8333, 0.6667, 0.0687], ["N", 0.8333, 0.1667, 0.0687], ["Ga", 0.0, 0.5, 0.1102], ["Ga", 0.1667, 0.8333, 0.1102], ["Ga", 0.0, 0.0, 0.1102], ["Ga", 0.1667, 0.3333, 0.1102], ["Ga", 0.3333, 0.6667, 0.1102], ["Ga", 0.3333, 0.1667, 0.1102], ["Ga", 0.5, 0.5, 0.1102], ["Ga", 0.6667, 0.8333, 0.1102], ["Ga", 0.5, 0.0, 0.1102], ["Ga", 0.6667, 0.3333, 0.1102], ["Ga", 0.8333, 0.6667, 0.1102], ["Ga", 0.8333, 0.1667, 0.1102], ["N", 0.1667, 0.6667, 0.1237], ["N", 0.3333, 1.0, 0.1237], ["N", 0.1667, 0.1667, 0.1237], ["N", 0.3333, 0.5, 0.1237], ["N", 0.5, 0.8333, 0.1237], ["N", 0.5, 0.3333, 0.1237], ["N", 0.6667, 0.6667, 0.1237], ["N", 0.8333, 1.0, 0.1237], ["N", 0.6667, 0.1667, 0.1237], ["N", 0.8333, 0.5, 0.1237], ["N", 0.0, 0.8333, 0.1237], ["N", 1.0, 0.3333, 0.1237], ["Ga", 0.1667, 0.6667, 0.1653], ["Ga", 0.3333, 1.0, 0.1653], ["Ga", 0.1667, 0.1667, 0.1653], ["Ga", 0.3333, 0.5, 0.1653], ["Ga", 0.5, 0.8333, 0.1653], ["Ga", 0.5, 0.3333, 0.1653], ["Ga", 0.6667, 0.6667, 0.1653], ["Ga", 0.8333, 1.0, 0.1653], ["Ga", 0.6667, 0.1667, 0.1653], ["Ga", 0.8333, 0.5, 0.1653], ["Ga", 0.0, 0.8333, 0.1653], ["Ga", 1.0, 0.3333, 0.1653], ["N", 0.0, 0.5, 0.1788], ["N", 0.1667, 0.8333, 0.1788], ["N", 0.0, 0.0, 0.1788], ["N", 0.1667, 0.3333, 0.1788], ["N", 0.3333, 0.6667, 0.1788], ["N", 0.3333, 0.1667, 0.1788], ["N", 0.5, 0.5, 0.1788], ["N", 0.6667, 0.8333, 0.1788], ["N", 0.5, 0.0, 0.1788], ["N", 0.6667, 0.3333, 0.1788], ["N", 0.8333, 0.6667, 0.1788], ["N", 0.8333, 0.1667, 0.1788], ["Ga", 0.0, 0.5, 0.2203], ["Ga", 0.1667, 0.8333, 0.2203], ["Ga", 0.0, 0.0, 0.2203], ["Ga", 0.1667, 0.3333, 0.2203], ["Ga", 0.3333, 0.6667, 0.2203], ["Ga", 0.3333, 0.1667, 0.2203], ["Ga", 0.5, 0.5, 0.2203], ["Ga", 0.6667, 0.8333, 0.2203], ["Ga", 0.5, 0.0, 0.2203], ["Ga", 0.6667, 0.3333, 0.2203], ["Ga", 0.8333, 0.6667, 0.2203], ["Ga", 0.8333, 0.1667, 0.2203], ["N", 0.1667, 0.6667, 0.2339], ["N", 0.3333, 1.0, 0.2339], ["N", 0.1667, 0.1667, 0.2339], ["N", 0.3333, 0.5, 0.2339], ["N", 0.5, 0.8333, 0.2339], ["N", 0.5, 0.3333, 0.2339], ["N", 0.6667, 0.6667, 0.2339], ["N", 0.8333, 1.0, 0.2339], ["N", 0.6667, 0.1667, 0.2339], ["N", 0.8333, 0.5, 0.2339], ["N", 0.0, 0.8333, 0.2339], ["N", 1.0, 0.3333, 0.2339], ["H", 0.3333, 1.0, 0.2555], ["H", 0.1667, 0.1667, 0.2555], ["H", 0.3333, 0.5, 0.2555], ["H", 0.5, 0.8333, 0.2555], ["H", 0.6667, 0.6667, 0.2555], ["H", 0.6667, 0.1667, 0.2555], ["H", 0.8333, 0.5, 0.2555], ["H", 0.0, 0.8333, 0.2555], ["H", 1.0, 0.3333, 0.2555], ["Si", 0.8836, 0.4755, 0.7013], ["Si", 0.8872, 0.3676, 0.8362], ["Si", 0.4333, 0.7759, 0.8425], ["N", 0.2822, 0.7268, 0.755], ["N", 0.1577, 0.0604, 0.6789], ["O", 0.7991, 0.9498, 0.7273], ["O", 0.3552, 0.1746, 0.7911], ["O", 0.7164, 0.3099, 0.8467], ["O", 0.0449, 0.9837, 0.7415], ["O", 0.6214, 0.8188, 0.9567], ["N", 0.3246, 0.1268, 0.8641], ["N", 0.6566, 0.802, 0.6356], ["N", 0.6468, 0.3226, 0.7895], ["Si", 0.2059, 0.9252, 0.9404], ["Si", 0.6466, 0.6939, 0.7728], ["Si", 0.387, 0.5343, 0.8828], ["Si", 0.2362, 0.2079, 0.8773], ["N", 0.8796, 0.5124, 0.8223], ["O", 0.0322, 0.5865, 0.7158], ["O", 0.6424, 0.5527, 0.7615], ["Si", 0.9949, 0.6086, 0.7971], ["N", 0.4186, 0.5638, 0.6629], ["Si", 0.2878, 0.2757, 0.7878], ["O", 0.0461, 0.5761, 0.9092], ["Si", 0.4855, 0.7395, 0.936], ["O", 0.8545, 0.8084, 0.9716], ["O", 0.1473, 0.2088, 0.8065], ["O", 0.0944, 0.7914, 0.6626], ["Si", 0.2683, 0.6543, 0.7885], ["O", 0.4812, 0.0577, 0.7663], ["O", 0.5059, 0.2665, 0.918], ["O", 0.6308, 0.5352, 0.9489], ["O", 0.0788, 0.7692, 0.7863], ["O", 0.7039, 0.038, 0.7939], ["Si", 0.9462, 0.5221, 0.9373], ["Si", 0.761, 0.8232, 0.7056], ["Si", 0.5335, 0.7394, 0.6615], ["O", 0.8517, 0.215, 0.6352], ["O", 0.7912, 0.7563, 0.9168], ["O", 0.5363, 0.4849, 0.7096], ["O", 0.804, 0.8392, 0.7744], ["Si", 0.2014, 0.9589, 0.6599], ["N", 0.3419, 0.6541, 0.9566], ["O", 0.0551, 0.8919, 0.9292], ["N", 0.8387, 0.2751, 0.7588], ["O", 0.6261, 0.1051, 0.6664], ["Si", 0.822, 0.8332, 0.6441], ["O", 0.1998, 0.8242, 0.9648], ["N", 0.868, 0.8811, 0.6783], ["O", 0.2917, 0.3396, 0.6867], ["O", 0.3565, 0.9964, 0.6692], ["Si", 0.0701, 0.461, 0.8912], ["Si", 0.9048, 0.9757, 0.7534], ["O", 0.002, 0.4303, 0.8613], ["N", 0.0213, 0.4718, 0.9621], ["N", 0.3755, 0.376, 0.88], ["N", 0.9548, 0.9969, 0.6331], ["O", 0.6039, 0.76, 0.6931], ["O", 0.6797, 0.3222, 0.6343], ["N", 0.1368, 0.3638, 0.6408], ["O", 0.9195, 0.0101, 0.8319], ["N", 0.8818, 0.347, 0.6784], ["Si", 0.3958, 0.0227, 0.8543], ["O", 0.0299, 0.3355, 0.9128], ["O", 0.9979, 0.5633, 0.6327], ["N", 0.9278, 0.2555, 0.8186], ["O", 0.2871, 0.9224, 0.9125], ["O", 0.4288, 0.1818, 0.7232], ["O", 0.9409, 0.1103, 0.7719], ["Si", 0.4683, 0.1714, 0.9467], ["Si", 0.4225, 0.0395, 0.7341], ["Zr", 0.2294, 0.1363, 0.7222], ["O", 0.1185, 0.5718, 0.8038], ["O", 0.3903, 0.4166, 0.8054], ["Si", 0.9854, 0.2906, 0.6603], ["O", 0.484, 0.8456, 0.9119], ["Zr", 0.7285, 0.9076, 0.8172], ["O", 0.5956, 0.8867, 0.8476], ["O", 0.7919, 0.4032, 0.9275], ["N", 0.8462, 0.7002, 0.6328], ["Si", 0.1769, 0.1719, 0.945], ["O", 0.0308, 0.072, 0.9611], ["N", 0.4217, 0.6103, 0.8503], ["O", 0.4921, 0.9752, 0.7128], ["O", 0.3126, 0.545, 0.7755], ["O", 0.215, 0.9911, 0.6253], ["O", 0.385, 0.7639, 0.8098], ["Si", 0.6996, 0.4158, 0.821], ["N", 0.7462, 0.4285, 0.7262], ["O", 0.6579, 0.4943, 0.9006], ["Si", 0.4927, 0.1596, 0.7924], ["Zr", 0.5273, 0.3202, 0.8717], ["N", 0.3636, 0.3433, 0.6252], ["Si", 0.7448, 0.2546, 0.6548], ["Si", 0.0034, 0.0401, 0.6679], ["O", 0.4558, 0.8326, 0.6628], ["Si", 0.4836, 0.9756, 0.6784], ["N", 0.6112, 0.6879, 0.8073], ["Si", 0.9037, 0.7807, 0.9409], ["Si", 0.4523, 0.9698, 0.9097], ["Si", 0.9491, 0.6546, 0.6514], ["Si", 0.641, 0.6138, 0.9178], ["O", 0.1101, 0.2144, 0.8606], ["O", 0.3387, 0.5598, 0.7179], ["N", 0.292, 0.1016, 0.9562], ["N", 0.2376, 0.3312, 0.9611], ["O", 0.5055, 0.0485, 0.9412], ["Si", 0.849, 0.1797, 0.7838], ["O", 0.9853, 0.1696, 0.6798], ["O", 0.2606, 0.276, 0.7539], ["Zr", 0.1824, 0.4616, 0.9415], ["N", 0.5946, 0.2988, 0.965], ["O", 0.5127, 0.0725, 0.8821], ["Zr", 0.1121, 0.7434, 0.7443], ["Si", 0.501, 0.542, 0.8252], ["Si", 0.4104, 0.4998, 0.6968], ["Si", 0.2977, 0.3933, 0.6523], ["N", 0.5942, 0.4624, 0.8385], ["O", 0.1804, 0.1657, 0.911], ["O", 0.9071, 0.5451, 0.7678], ["Si", 0.7768, 0.3798, 0.7603], ["O", 0.9171, 0.6438, 0.9502], ["N", 0.4982, 0.6241, 0.9117], ["Si", 0.676, 0.5356, 0.7282], ["O", 0.4764, 0.0846, 0.8241], ["O", 0.5465, 0.725, 0.7518], ["O", 0.7797, 0.7005, 0.7206], ["O", 0.8542, 0.5681, 0.6783], ["O", 0.25, 0.9433, 0.7312], ["Si", 0.377, 0.6433, 0.7471], ["Si", 0.6474, 0.404, 0.9341], ["O", 0.2441, 0.5356, 0.8945], ["O", 0.3443, 0.8518, 0.8563], ["Si", 0.0287, 0.1768, 0.8296]]}, "definitions": "The barrier for holes is the channel's valence edge less the insulator's, and that for electrons is the insulator's conduction edge less the channel's. By our own rule, the glass's valence edge passes over one filled level for every 20 anions, which in oxides usually puts it 0.2 to 0.7 eV under the highest, and with nitrogen can put it further. Its conduction edge passes over up to as many empty levels that are spread over fewer than ten atoms.", "notes_on_the_results": {"why_null": "Most of this design's stacks have no gap, so charge can cross their interfaces and pin the line-up. The mean barriers are left null, as are those of each stack with no gap."}, "run_times": ["r²SCAN and HSE06 on the channel's crystal (4 atoms): 11 s on 16 vCPUs (Intel Xeon).", "melt, quench and vibrations of the glass with PET-MAD, 6 runs (115 atoms): 2,120 to 2,953 s each on 4 vCPUs (AMD EPYC).", "r²SCAN relaxation of the glass in the DFT code, 5 runs (115 atoms): 186 to 619 s each on 16 vCPUs (Intel Xeon).", "levels of the glass in the DFT code, once with HSE06 and twice with dielectric-dependent PBE0, 5 runs (115 atoms): 243 to 343 s each on 16 vCPUs (Intel Xeon).", "r²SCAN relaxation of the glass in the DFT code, with no result: 742 s on 16 vCPUs (Intel Xeon).", "melt and quench of the insulator on the channel with PET-MAD, 10 runs (302 atoms): 1,487 to 3,063 s each on 16 vCPUs (AMD EPYC).", "r²SCAN relaxation of the stack in the DFT code, 10 runs (392 atoms): 412 to 1,457 s each on 16 vCPUs (Intel Xeon)."]}